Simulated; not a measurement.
{"formula": "CuZn2F8", "space_group": "C2/m", "property": "lattice thermal conductivity", "of": {"temperature_K": 300}, "method": {"name": "the phonons' Boltzmann equation with three-phonon, four-phonon and isotope scattering but none by electrons or spins, and wave-like tunnelling between branches, on forces from r²SCAN", "program": "The DFT code, phono3py 4.13 and FourPhonon 1.3, with our own scripts for the force constants", "known_error": "In our test on six metals, against the lattice's part in published calculations that have the electrons' scattering, three came within 15% and three were about 2 to 4 times too high, and four carbides and nitrides that we checked for their high values were 4 to 9 times too high."}, "notes": ["The crystal is taken as perfectly ordered, and any mixing of its elements on one kind of site, as in a solid solution, would usually lower the conductivity, and greatly if their masses differ widely.", "The conductivity is a mean over directions, for the perfect lattice as it is at 0 K, whether or not that survives to this temperature.", "The force constants were fitted to the forces in 128 randomly displaced supercells, without the long-range forces of Born charges, which need a gap.", "The forces are those of the ferromagnetic state that was calculated, at 0 K. Heat that the spins carry is left out, and so is their scattering of phonons. That scattering would lower the lattice's part, above all where the spins are disordered.", "In r²SCAN the crystal has no gap, or one of under 0.1 eV. Heat that electrons carry, which is most of a good metal's, is left out, and so is their scattering of phonons. In our test, InAs, InSb and black phosphorus, whose calculated gaps are under 0.1 eV, came within 13% of their measured conductivities. Cu, TiC and θ-TaN came within 15% of the lattice's part in published calculations that have that scattering, but W was 4 times as high. Al was about 2 to 3.5 times as high as published even without it. TiN, HfN, TaC and NbC, which were checked for their high values, were 4 to 9 times as high as published lattice parts.", "The strongest bonds set the cubic forces' share, which says little of a loosely held atom.", "The carriers' medians are weighted by the heat that each mode carries, and that of the free path needn't be the product of the other two. These medians follow whichever modes still carry the heat, so more scattering can raise them.", "The carriers' speed along a direction is only its part that way, and the figures that name no direction are of the mean.", "Branches are counted from the lowest at each wavevector.", "The phonons' mesh has 770 wavevectors, and a listed mode's share of the heat is that of all its equivalent wavevectors together. The modes nearest Γ also stand for the longer waves that the mesh misses, so their shares, and those of the lowest frequencies, depend on the mesh. The four-phonon rates are sampled at random, so the lifetime and share of a mode that is scattered mostly that way can be far off.", "Tunnelling between branches is in the conductivity, and is left out of the shares of the heat and of the medians.", "An element's sites are numbered in the order in which the structure lists them.", "The heat capacity and the diffusivity too are the vibrations' alone.", "The supercells' electrons are smeared by 0.2 eV, which weakens any anomaly that comes from the Fermi surface.", "Wavevectors q are in the reciprocal axes of the conventional cell.", "The remaining notes are on the crystal's structure and ground state.", "Without a U, r²SCAN can turn an insulating oxide or halide with moments into a metal.", "r²SCAN can give a metal moments that are too large, or that the real one lacks, and can choose the wrong order."], "caution": "Some of these results are doubtful; see the notes after them.", "structure": {"cell": {"a": 8.801, "b": 6.475, "c": 4.318, "beta": 90.92}, "sites": [["Cu", "2a", 0, 0, 0], ["Zn", "4i", 0.3754, 0, 0.7455], ["F", "4i", 0.1607, 0, 0.7293], ["F", "4i", 0.4034, 0, 0.26], ["F", "8j", 0.1077, 0.203, 0.2173]], "relaxed_in": "r²SCAN", "starting_structure": "a calculated one from the Alexandria database"}, "values": {"conductivity_W_per_m_K": 2.6, "conductivity_by_axis_W_per_m_K": {"a": 2.5, "b": 3.7, "c": 1.7}, "isotopically_pure_conductivity_W_per_m_K": 2.6, "conductivity_in_100_nm_grains_W_per_m_K": 2.1, "conductivity_by_axis_within_one_100_nm_grain_W_per_m_K": {"a": 2.0, "b": 3.1, "c": 1.4}, "frequency_below_which_heat_is_carried_in_100_nm_grains_cm-1": {"50%": 69, "90%": 287}, "percent_of_heat_by_the_lowest_three_branches_in_100_nm_grains": 63, "lattice_thermal_diffusivity_mm2_per_s": 0.84, "isochoric_heat_capacity_MJ_per_m3_K": 3.15, "heat_carriers": {"median_free_path_nm": 12, "median_speed_km_per_s": 2.3, "median_lifetime_ps": 3.5, "percent_of_heat_capacity_that_carries_half_the_heat": 0.72}, "heat_carriers_along_the_best_direction": {"median_speed_km_per_s": 2.1, "median_lifetime_ps": 2.8, "percent_of_heat_capacity_that_carries_half_the_heat": 0.51}, "heat_carriers_along_the_worst_direction": {"median_speed_km_per_s": 1.5, "median_lifetime_ps": 3.0, "percent_of_heat_capacity_that_carries_half_the_heat": 0.55}, "frequency_below_which_heat_is_carried_cm-1": {"50%": 54, "90%": 255}, "percent_of_heat_by_frequency_cm-1": {"0 to 50": 43, "50 to 100": 31, "100 to 150": 8, "150 to 200": 5, "200 to 250": 3, "250 to 300": 3, "300 to 350": 2, "350 to 400": 1, "over 400": 4}, "percent_of_heat_by_branch": {"1": 23, "2": 29, "3": 18, "4": 5, "5": 2, "6": 1, "7 to 33": 21}, "modes_that_carry_the_most_heat": [{"branch": 3, "at": "q = (1/5, 0, 0)", "equivalent_wavevectors": 2, "frequency_cm-1": 40, "speed_km_per_s": 5.1, "lifetime_ps": 17, "percent_of_heat": 3.5}, {"branch": 2, "at": "q = (0, 0, 1/11)", "equivalent_wavevectors": 2, "frequency_cm-1": 17, "speed_km_per_s": 2.4, "lifetime_ps": 77, "percent_of_heat": 3.1}, {"branch": 2, "at": "q = (0, 1/7, 0)", "equivalent_wavevectors": 2, "frequency_cm-1": 19, "speed_km_per_s": 2.7, "lifetime_ps": 53, "percent_of_heat": 2.9}, {"branch": 3, "at": "q = (1/5, 1/7, 0)", "equivalent_wavevectors": 4, "frequency_cm-1": 54, "speed_km_per_s": 5.2, "lifetime_ps": 7.3, "percent_of_heat": 2.6}, {"branch": 2, "at": "q = (1/5, 1/7, 0)", "equivalent_wavevectors": 4, "frequency_cm-1": 38, "speed_km_per_s": 3.6, "lifetime_ps": 14, "percent_of_heat": 2.5}, {"branch": 1, "at": "q = (0, 1/7, 0)", "equivalent_wavevectors": 2, "frequency_cm-1": 16, "speed_km_per_s": 2.1, "lifetime_ps": 71, "percent_of_heat": 2.5}, {"branch": 1, "at": "q = (0, 1/7, 1/11)", "equivalent_wavevectors": 4, "frequency_cm-1": 22, "speed_km_per_s": 2.6, "lifetime_ps": 27, "percent_of_heat": 2.3}, {"branch": 2, "at": "q = (1/5, 0, 0)", "equivalent_wavevectors": 2, "frequency_cm-1": 19, "speed_km_per_s": 2.4, "lifetime_ps": 47, "percent_of_heat": 2.2}], "heat_capacity_weighted_anharmonic_linewidth_percent_of_frequency": 6.4, "cubic_forces_at_classical_thermal_displacements_percent_of_harmonic": 21, "four_phonon_percent_of_heat_carrying_phonons_scattering": 23, "tunnelling_percent_of_conductivity": 19}, "ground_state": {"method": "r²SCAN", "program": "dft", "energy_above_hull_meV_per_atom": 71, "magnetic_order": "ferromagnetic", "kind_of_order_is_decided_in_this_method": false}, "notes_on_the_results": {"notes": ["The conductivity would be 30% higher without four-phonon scattering, and unchanged in the relaxation-time approximation.", "Our own correction for the longest sound waves, which phono3py's mesh samples poorly, gives 12% of the conductivity.", "The grains' walls are taken to scatter every phonon. The conductivity in grains includes 0.49 W/(m K) of tunnelling, which was calculated again with the walls' scattering added to the modes' widths. The values by axis within one grain include tunnelling.", "Tunnelling isn't calculated again for the mean values without four-phonon scattering and with one isotope of each element, but is held at 0.49 W/(m K).", "By the fitted force constants, the lowest optical mode at Γ is 82 cm⁻¹, moving the atoms mostly along c, with 59% of its kinetic energy on Zn, 26% on F (18% on F3) and 15% on Cu; and the lowest mode of the waves that double the cell, at the zone-boundary point q = (1, 0, 0), is 39 cm⁻¹, moving the atoms mostly along c, with 45% of its kinetic energy on Zn, 37% on F (22% on F3) and 19% on Cu. Under 40 cm⁻¹ the fit can be off by tens of cm⁻¹, and can hide a weak instability. A mode can be low because its atoms are heavy, so these shares needn't show which atom is held most loosely.", "At 300 K its phonons are strongly damped. Heat then also shifts their frequencies, which is left out, and can change the value by a third or more.", "A separate calculation of its harmonic spectrum, by frozen waves, found no imaginary mode at its own wavevectors.", "The remaining notes are on the crystal's structure and ground state.", "The magnetic order is undecided, since the lowest states are too close to rank with confidence.", "The ground state's Fermi level lies about 0.4 eV below a gap of about 0.7 eV, with 1 hole between them for every 11 atoms."]}, "run_times": {"this_property": ["Drawing of randomly displaced supercells: 2 s on 4 vCPUs (AMD EPYC).", "r²SCAN single point, 132 runs (spin-polarised): from 22 s (33 atoms, 48 k-points) to 5.4 min (55 atoms, 96 k-points) on 16 vCPUs (Intel Xeon), summing to 2.6 h.", "phono3py and FourPhonon, phonon Boltzmann transport with three-phonon scattering and randomly sampled four-phonon processes, after a fit of force constants to given forces (11 atoms, 770 three-phonon q-points): 5.4 min on 16 vCPUs (Intel Xeon).", "Together these used 43 vCPU-hours."]}}